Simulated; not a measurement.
{"material": "amorphous SiO₂/largely crystalline HfO₂ with an oxide layer of 50% Pr and 50% W", "family": "dipole layers between amorphous silica and largely crystalline hafnia", "design": {"dopant": "Pr", "codopant": "W", "share": 50}, "added_cations_1e14_per_cm2": {"Pr": 3.63, "W": 3.63}, "method": "Learned potentials made this structure. NEP89 quenched the two films, and PET-MAD relaxed them, and then, with every mass set to 25 u, melted the middle of the stack at 5000 K, held it at 3200 K for 4.5 ps, cooled it to 1400 K in 9 ps and then to 100 K, and relaxed it. r²SCAN in our DFT code at 500 eV (PAW, Γ point, dipole correction) then relaxed it for up to 12 steps, towards 0.12 eV/Å. Atoms tagged 0 stayed where the potentials put them, and those tagged 2 moved as one body. The undoped stacks' and crystalline oxides' values were calculated beforehand in our DFT code, with the same PAW files. A threshold shift is the vacuum step of a blank, which is the same stack with a layer of HfO₂, less this stack's. The learned potential is poor for open 4f shells, so it melted La in place of Pr, and only the DFT relaxation tells the two apart. There Pr is trivalent, with its 4f electrons held in the core, so their levels are left out of the gap.", "check_against_measurements": "This method missed its check: for six elements, differences between mean shifts were 0.32 V off, where 0.25 was allowed and predicting no change gives 0.44. That supports a large change's direction, and not its size. The other quantities are unchecked. No measured shift was compared for Pr. No measured shift was compared for W.", "limits": "There is no silicon channel, gate metal or fixed charge, and the layer was put at the interface by hand. The potentials have no explicit long-range electrostatics. PET-MAD's energies favour large dipoles more than r²SCAN's do, so it probably exaggerates differences between layers. The slab's free faces can set its gap. The melt's height is fixed by an assumed volume for each oxide, which the added thickness mostly repeats.", "note": "This is one small glass. Its step scatters from glass to glass by 0.6 to 1.2 V, depending on the layer, so only the mean of many is a prediction. A state's shares are as our DFT code divides it among the atoms, and another division would give other shares.", "caution": "Some of these results are doubtful; see the notes after them.", "zero_of_the_shifts": "The blank only adds HfO₂ to HfO₂, which should shift nothing, yet its vacuum step lies 0.26 ± 0.05 V from that of the stack with no layer, for an unknown cause. So the zero of these shifts is unsure by about that much, and those from the blank were mostly more negative than the measured ones.", "threshold_shift_of_all_cells_V": {"mean": -0.408, "standard_error": 0.081, "cells": 127, "mean_from_the_stack_with_no_layer": -0.145}, "r2SCAN": {"vacuum_step_hafnia_less_silica_eV": -0.678, "slab_gap_eV": 3.168, "highest_filled_state_shares": {"O": 0.94, "Si": 0.0, "Hf": 0.04, "W": 0.01, "Pr": 0.0}, "lowest_empty_state_shares": {"O": 0.38, "Si": 0.0, "Hf": 0.05, "W": 0.56, "Pr": 0.01}, "threshold_shift_V": 0.131, "largest_force_left_eV_per_angstrom": 0.15, "dopants": {"Pr": {"effective_coordination_number": 5.98, "oxygen_bond_angstrom": 2.452, "share_of_its_oxygens_on_Si": 0.5, "share_of_its_oxygens_on_Hf": 0.41}, "W": {"effective_coordination_number": 4.64, "oxygen_bond_angstrom": 1.842, "share_of_its_oxygens_on_Si": 0.21, "share_of_its_oxygens_on_Hf": 0.47}}, "Si_O_Si_bridges": 42, "oxygens_on_one_Si": 12, "O_O_bonds": 0}, "structure_from_the_learned_potentials": {"cell_angstrom": [10.5, 10.5, 30.0], "elements": "O O Si Si O O O O O Si O O O Si Si Si O O Si O Si O O Si O Si O Si O O O O O O O Si Si O Si O Si Si Si O O O Si Si O Si O O O O Si O O Si O O O O O O Si O O O O O Si O Hf O O O O Hf Hf Hf O O O O O Hf O Hf O Hf O O O O Hf Hf O O Hf O O O Hf Hf Hf O O O O Hf O O Hf O O Hf Hf O O O O O O O O Hf O Hf O O O O Hf O O O Hf Hf O Hf O O Hf O W O W O O W O O O Pr Pr O O Pr O O O O O O O O O W O Pr", "tags": "01011100010100111110101100111011011000000010000101000001101110110101001122121222111121212111222212121112122211222112112212211112111212212221121211111111111111111111111111", "positions_angstrom": [[4.548, 9.423, 6.214], [9.867, 3.581, 9.223], [1.286, 8.733, 8.823], [0.7, 2.729, 9.584], [6.149, 7.279, 14.147], [4.695, 10.204, 16.941], [8.358, 1.677, 8.384], [8.595, 7.397, 7.677], [8.01, 4.345, 7.489], [4.942, 5.453, 9.887], [7.079, 8.586, 5.724], [0.605, 2.08, 11.076], [4.397, 6.359, 8.601], [4.321, 5.8, 7.104], [7.552, 6.576, 11.313], [5.759, 8.276, 12.902], [9.396, 8.621, 10.313], [6.54, 5.123, 15.606], [10.073, 5.745, 12.842], [0.946, 1.65, 8.366], [9.356, 7.419, 9.144], [2.76, 8.645, 8.135], [5.936, 1.396, 9.623], [3.969, 5.731, 17.681], [8.089, 6.135, 5.498], [7.242, 4.876, 6.145], [5.902, 9.824, 13.445], [4.726, 2.47, 9.477], [6.93, 8.016, 11.78], [6.336, 0.711, 5.242], [4.234, 8.009, 12.48], [3.698, 5.271, 10.939], [6.229, 2.314, 7.281], [8.467, 6.049, 12.563], [2.134, 3.83, 12.397], [0.662, 1.818, 6.755], [0.393, 9.435, 6.148], [3.767, 2.085, 8.216], [6.037, 2.273, 5.684], [2.039, 2.406, 6.179], [8.977, 3.139, 7.953], [6.831, 1.205, 8.282], [0.727, 2.934, 12.522], [0.237, 0.528, 5.849], [6.647, 10.227, 7.661], [4.456, 2.57, 5.543], [3.451, 2.866, 6.798], [0.173, 8.44, 11.364], [1.895, 8.942, 5.706], [2.9, 3.865, 10.994], [9.952, 2.892, 6.67], [6.951, 3.549, 5.172], [3.434, 4.455, 7.081], [9.718, 8.455, 5.555], [8.378, 7.651, 6.09], [5.278, 3.983, 9.271], [1.911, 3.809, 9.703], [3.227, 8.516, 6.561], [0.266, 9.274, 12.704], [10.132, 4.13, 12.493], [0.938, 1.825, 13.632], [3.613, 6.975, 6.234], [1.325, 3.3, 16.745], [6.189, 5.833, 10.813], [6.135, 9.835, 6.164], [8.485, 6.353, 9.985], [0.512, 7.299, 8.999], [0.371, 6.825, 11.806], [0.296, 9.447, 7.761], [5.799, 5.492, 6.538], [5.164, 4.277, 15.419], [1.418, 9.135, 10.412], [1.35, 0.144, 23.298], [5.184, 8.899, 22.819], [6.232, 7.244, 21.085], [10.481, 0.148, 24.771], [3.806, 3.991, 20.668], [9.186, 1.894, 24.398], [1.349, 7.144, 23.297], [9.186, 8.893, 24.401], [6.317, 8.32, 16.507], [3.837, 1.65, 18.971], [8.862, 7.245, 21.02], [3.734, 6.856, 16.538], [5.23, 7.147, 24.777], [4.688, 8.602, 20.554], [8.041, 0.144, 24.827], [5.407, 5.304, 20.6], [2.461, 1.894, 23.014], [7.71, 1.67, 20.341], [10.176, 0.908, 16.503], [7.523, 5.332, 19.995], [10.482, 7.147, 24.772], [8.041, 3.645, 24.825], [3.934, 8.893, 24.402], [6.598, 7.145, 23.303], [3.85, 10.478, 20.938], [10.434, 5.4, 22.814], [3.067, 8.795, 16.696], [7.709, 1.895, 23.015], [1.106, 7.177, 21.162], [1.184, 1.867, 18.908], [4.594, 1.985, 20.802], [1.349, 3.645, 23.297], [2.102, 5.478, 20.389], [8.041, 7.144, 24.828], [5.23, 0.146, 24.776], [7.71, 5.396, 23.014], [1.153, 3.727, 21.2], [10.152, 8.794, 20.724], [7.712, 8.894, 23.015], [5.23, 3.646, 24.777], [3.933, 5.394, 24.403], [6.811, 0.558, 15.729], [8.947, 3.212, 21.097], [3.934, 1.893, 24.404], [2.47, 0.107, 19.408], [3.772, 6.722, 20.79], [10.435, 8.899, 22.815], [5.183, 5.399, 22.82], [4.312, 4.336, 16.87], [10.481, 3.646, 24.77], [2.789, 3.645, 24.825], [0.375, 5.906, 14.25], [0.965, 8.002, 16.77], [10.379, 9.478, 17.461], [6.327, 0.508, 21.158], [6.599, 0.144, 23.304], [6.246, 8.924, 19.057], [6.254, 3.239, 20.931], [3.422, 8.834, 18.951], [2.789, 0.144, 24.826], [9.361, 5.195, 20.887], [10.434, 1.899, 22.812], [2.463, 8.895, 23.011], [0.75, 9.53, 19.207], [9.186, 5.394, 24.4], [6.598, 3.645, 23.303], [5.183, 1.9, 22.819], [0.118, 1.972, 20.653], [9.325, 8.216, 18.837], [2.788, 7.144, 24.824], [7.576, 7.277, 19.312], [2.461, 5.395, 23.013], [10.362, 2.423, 17.412], [7.902, 6.434, 17.461], [5.748, 1.003, 14.273], [3.851, 2.528, 10.855], [5.238, 5.981, 18.677], [6.537, 10.171, 17.453], [0.083, 5.33, 19.377], [6.48, 1.974, 13.083], [8.285, 9.772, 17.297], [2.893, 6.586, 13.757], [3.326, 1.989, 16.691], [2.761, 8.837, 14.756], [2.022, 10.46, 17.241], [10.334, 5.863, 16.771], [6.684, 1.1, 18.557], [9.269, 2.066, 18.933], [2.572, 5.526, 18.468], [3.913, 1.017, 14.302], [9.267, 3.692, 16.83], [5.396, 2.677, 15.441], [1.278, 0.34, 21.189], [4.223, 4.87, 14.285], [9.144, 0.274, 20.794], [7.127, 6.911, 15.76], [8.743, 7.25, 15.208], [2.158, 10.427, 13.053]]}, "structure_after_r2SCAN": {"cell_angstrom": [10.5, 10.5, 30.0], "elements": "O O Si Si O O O O O Si O O O Si Si Si O O Si O Si O O Si O Si O Si O O O O O O O Si Si O Si O Si Si Si O O O Si Si O Si O O O O Si O O Si O O O O O O Si O O O O O Si O Hf O O O O Hf Hf Hf O O O O O Hf O Hf O Hf O O O O Hf Hf O O Hf O O O Hf Hf Hf O O O O Hf O O Hf O O Hf Hf O O O O O O O O Hf O Hf O O O O Hf O O O Hf Hf O Hf O O Hf O W O W O O W O O O Pr Pr O O Pr O O O O O O O O O W O Pr", "tags": "01011100010100111110101100111011011000000010000101000001101110110101001122121222111121212111222212121112122211222112112212211112111212212221121211111111111111111111111111", "positions_angstrom": [[4.548, 9.423, 6.214], [9.852, 3.61, 9.21], [1.286, 8.733, 8.823], [0.688, 2.768, 9.549], [5.885, 7.916, 13.903], [4.181, 10.515, 16.273], [8.358, 1.677, 8.384], [8.595, 7.397, 7.677], [8.01, 4.345, 7.489], [4.924, 5.476, 9.883], [7.079, 8.586, 5.724], [0.562, 2.176, 11.071], [4.397, 6.359, 8.601], [4.321, 5.8, 7.104], [7.436, 6.761, 11.244], [5.54, 8.691, 12.494], [9.296, 8.772, 10.11], [6.151, 5.523, 15.109], [9.91, 5.965, 12.72], [0.946, 1.65, 8.366], [9.35, 7.45, 9.117], [2.76, 8.645, 8.135], [5.917, 1.409, 9.614], [3.337, 6.175, 17.008], [8.089, 6.135, 5.498], [7.242, 4.876, 6.145], [5.601, 10.311, 12.775], [4.713, 2.491, 9.489], [6.801, 8.239, 11.514], [6.336, 0.711, 5.242], [4.07, 8.294, 12.0], [3.64, 5.33, 10.864], [6.229, 2.314, 7.281], [8.307, 6.305, 12.552], [1.988, 4.015, 12.28], [0.662, 1.818, 6.755], [0.393, 9.435, 6.148], [3.767, 2.085, 8.216], [6.037, 2.273, 5.684], [2.039, 2.406, 6.179], [8.977, 3.139, 7.953], [6.831, 1.205, 8.282], [0.584, 3.17, 12.463], [0.237, 0.528, 5.849], [6.647, 10.227, 7.661], [4.456, 2.57, 5.543], [3.451, 2.866, 6.798], [-0.05, 8.691, 11.277], [1.895, 8.942, 5.706], [2.843, 3.94, 10.941], [9.952, 2.892, 6.67], [6.951, 3.549, 5.172], [3.434, 4.455, 7.081], [9.718, 8.455, 5.555], [8.378, 7.651, 6.09], [5.278, 3.997, 9.294], [1.89, 3.846, 9.622], [3.227, 8.516, 6.561], [-0.094, 9.657, 12.5], [9.988, 4.359, 12.309], [0.82, 2.131, 13.632], [3.613, 6.975, 6.234], [0.697, 3.772, 16.25], [6.138, 5.909, 10.806], [6.135, 9.835, 6.164], [8.462, 6.438, 10.002], [0.512, 7.299, 8.999], [0.211, 7.097, 11.736], [0.296, 9.447, 7.761], [5.799, 5.492, 6.538], [4.795, 4.643, 14.941], [1.319, 9.259, 10.375], [0.526, 0.662, 22.605], [4.361, 9.416, 22.126], [5.454, 7.751, 20.424], [9.657, 0.665, 24.078], [3.06, 4.51, 19.911], [8.363, 2.411, 23.705], [0.525, 7.662, 22.604], [8.363, 9.41, 23.708], [6.034, 8.496, 16.484], [3.077, 2.15, 18.229], [8.079, 7.807, 20.283], [3.166, 7.27, 15.828], [4.406, 7.664, 24.084], [3.9, 9.11, 19.934], [7.218, 0.661, 24.133], [4.674, 5.814, 19.951], [1.638, 2.412, 22.321], [6.98, 2.248, 19.711], [9.515, 1.31, 15.869], [6.749, 5.856, 19.37], [9.658, 7.664, 24.078], [7.217, 4.162, 24.132], [3.11, 9.41, 23.709], [5.774, 7.662, 22.61], [3.069, 11.026, 20.245], [9.61, 5.917, 22.12], [2.432, 9.232, 16.119], [6.886, 2.412, 22.321], [0.328, 7.707, 20.462], [0.425, 2.305, 18.285], [3.87, 2.462, 20.05], [0.525, 4.162, 22.604], [1.398, 5.936, 19.717], [7.217, 7.661, 24.134], [4.406, 0.663, 24.082], [6.886, 5.913, 22.32], [0.43, 4.202, 20.537], [9.447, 9.294, 19.986], [6.888, 9.411, 22.322], [4.406, 4.163, 24.084], [3.11, 5.911, 23.71], [6.358, 0.864, 15.204], [8.207, 3.769, 20.45], [3.111, 2.41, 23.71], [1.718, 0.642, 18.673], [2.997, 7.221, 20.116], [9.611, 9.416, 22.121], [4.36, 5.916, 22.126], [3.762, 4.76, 16.283], [9.657, 4.163, 24.076], [1.965, 4.162, 24.132], [0.226, 6.13, 14.088], [0.488, 8.438, 16.208], [9.64, 9.831, 16.688], [5.557, 1.084, 20.481], [5.775, 0.661, 22.61], [5.508, 9.554, 18.594], [5.494, 3.801, 20.331], [2.686, 9.322, 18.295], [1.966, 0.661, 24.132], [8.583, 5.743, 20.224], [9.61, 2.416, 22.119], [1.639, 9.412, 22.318], [-0.055, 10.121, 18.414], [8.362, 5.911, 23.706], [5.774, 4.162, 22.61], [4.359, 2.417, 22.126], [-0.636, 2.469, 19.98], [8.686, 8.559, 18.081], [1.965, 7.661, 24.131], [6.82, 7.759, 18.564], [1.638, 5.912, 22.319], [9.66, 2.859, 16.742], [7.522, 6.521, 17.012], [5.413, 1.434, 13.746], [3.766, 2.572, 10.827], [4.552, 6.532, 18.029], [5.875, 10.697, 17.036], [-0.578, 5.786, 18.781], [6.243, 2.483, 12.686], [7.641, 10.43, 17.018], [2.643, 6.975, 13.334], [2.636, 2.457, 15.827], [2.379, 9.23, 14.144], [1.483, 10.977, 16.507], [10.034, 6.232, 16.409], [5.841, 1.738, 17.958], [8.522, 2.704, 18.251], [1.888, 6.04, 17.746], [3.577, 1.452, 13.679], [8.689, 4.115, 15.986], [4.968, 3.038, 14.999], [0.465, 0.769, 20.495], [3.97, 5.226, 13.724], [8.365, 0.835, 20.091], [6.831, 7.262, 15.431], [8.461, 7.823, 15.014], [1.932, 10.75, 12.525]]}, "notes_on_the_results": {"known_limit": "Where our DFT code holds a lanthanide's 4f shell in the core, it uses pslibrary's PAW files with an added f projector. That projector was set by agreement with VASP, so a repeat in VASP isn't wholly independent. "}, "run_times": ["melt and quench of 2 cells with the learned potential PET-MAD, 64 runs (170 atoms): 2,576 to 5,684 s each on 4 vCPUs (AMD EPYC, Intel Xeon).", "r²SCAN relaxation in our DFT code, 128 runs (170 atoms): 158 to 1,750 s each on 16 vCPUs (AMD EPYC, Intel Xeon).", "HSE06 single point in our DFT code, 4 runs (170 atoms): 580 to 999 s each on 16 vCPUs (AMD EPYC, Intel Xeon)."]}